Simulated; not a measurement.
{"formula": "Ru2ZnSi", "space_group": "Cmcm", "property": "optical response and colour of a metal", "method": {"name": "r²SCAN", "program": "dft", "known_error": "In our tests on 21 metals, its reflectance near 633 nm missed the measured one by 4 percentage points in the median, but by 19 to 28 in copper, TiN and AuAl₂, and in an earlier test by 38 in VN."}, "notes": ["The spectrum is that of independent particles, without local fields or spin–orbit coupling. The free electrons' damping isn't calculated, but taken as 0.1 eV. The transitions between bands are smeared by 0.1 eV, and their lifetimes, which would smooth peaks and dips, are left out.", "A reflectance is a flat surface's at normal incidence, and the colour is that of its mirror reflection in daylight. They and ε are means over polarisations. The film is free-standing and has that mean ε, and the sunlight is AM1.5G. The sphere is far smaller than the wavelength, and a value for a range is a mean over photon energy.", "The lowest plasmon is taken as the first energy at which ε₁ rises through zero with an ε₂ under 2, or under 5 if that zero is sharp. The strongest peak of energy loss can lie far higher. Over 8 eV ε₁ often grazes zero, so the plasmon can be many eV wide, and another zero could have counted. Its energy hasn't been tested against measurement."], "structure": {"cell": {"a": 2.919, "b": 10.508, "c": 6.98}, "sites": [["Ru", "8f", 0, 0.1342, 0.0161], ["Zn", "4c", 0, 0.4801, 0.25], ["Si", "4c", 0, 0.7302, 0.25]], "relaxed_in": "r²SCAN", "starting_structure": "a calculated one from the Alexandria database"}, "values": {"unscreened_plasma_energy_of_free_electrons_eV": 4.61, "least_unscreened_plasma_energy_over_polarisations_eV": 2.63, "polarisation_of_plasmon_and_onset": "along c", "lowest_plasmon_eV": 20.62, "interband_onset_eV": null, "reflectance_percent": {"450 nm": 52, "550 nm": 56, "633 nm": 59, "650 nm": 60}, "permittivity_at_633_nm": {"ε1": -1.3, "ε2": 25}, "interband_ε2": {"0.5 eV": 44, "0.75 eV": 34, "1 eV": 26, "1.25 eV": 22, "1.5 eV": 26, "2 eV": 24, "3 eV": 12, "5 eV": 8.3}, "plasmonic_quality_−ε1/ε2_at_633_nm": 0.05, "colour_CIELAB": {"L*": 80, "a*": 2, "b*": 4, "C*": 4}, "sunlight_absorbed_by_an_opaque_piece_percent": 42, "daylight_through_a_10_nm_film_percent": 22, "width_of_hyperbolic_range_eV": 0.0, "absorption_of_a_small_sphere_in_water_um2_per_um3": {"400 to 700 nm": 16, "700 to 1350 nm": 4.8}, "mean_interband_ε2_from_800_to_2500_nm": 29}, "ground_state": {"method": "r²SCAN", "program": "dft", "energy_above_hull_meV_per_atom": 31, "magnetic_order": "none"}, "notes_on_the_results": {"notes": ["The free electrons' plasma energy is 4.61 eV (4.8 along a, 2.6 along b and 5.8 along c). The plasmon is given for light polarised along c, where the crystal conducts best. That polarisation's ε₁ first rises through zero at 1.36 eV, but with an ε₂ of 25 that is too damped to count as a plasmon. The lowest zero that is sharp, or has little loss, is the plasmon at 20.62 eV.", "Up to 8 eV, the mean ε₂ of the transitions between bands has a local peak of 29 at 1.7 eV. For light polarised along c, the ε₂ of the transitions between bands is already over 1 at 0.3 eV, the lowest energy that is looked at, so no onset is given. A clear window, in which it stays under 1 just above the plasmon, is looked for only where the plasmon lies under 5 eV.", "At 633 nm, by axis, ε is 0.89 + 20i along a, 4.3 + 35i along b and −9.2 + 19i along c. Depending on the polarisation, it reflects 53% along a, 61% along b and 64% along c, a contrast of 11 points.", "The absorption of a small sphere of it in water has no strong, clear peak between 0.5 and 5 eV, but rises to 40 μm² per μm³ by 5 eV. The sphere's plasmon needs ε₁ near −3.5 and a small ε₂.", "From 0.36 eV to 1.35 eV, ε₁ is negative for one polarisation and positive for another, and that is the widest of several such stretches. But to count as hyperbolic it has to be larger in size than ε₂ in both, and no such range is 0.05 eV wide. Within that stretch it comes nearest at 0.55 eV, where ε is −62 + 52i along a, 25 + 37i along b and −91 + 74i along c."]}, "run_times": {"this_property": ["r²SCAN single point with independent-particle optics (8 atoms, 600 k-points, 300-point k-mesh for the optics, 105 bands, k·p interpolation between the k-points): 1.7 min on 4 vCPUs (AMD EPYC)."]}}